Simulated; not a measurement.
{"formula": "Mg3Rh3Sb", "space_group": "R-3m", "property": "band gap", "method": {"name": "HSE06, without phonons or spin–orbit coupling, but for the values that name the coupling", "program": "dft", "known_error": "In our tests HSE06 closed several narrow gaps, of up to 0.3 eV, and an optical one of 0.75 eV. A zero can also be false where the real crystal has a lower symmetry."}, "structure": {"cell": {"a": 8.739, "c": 5.412}, "sites": [["Mg", "9d", 0.5, 0, 0.5], ["Rh", "9e", 0.5, 0, 0], ["Sb", "3b", 0, 0, 0.5]], "relaxed_in": "r²SCAN", "starting_structure": "a calculated one from the Alexandria database"}, "values": {"band_gap_eV": 0.0, "band_gap_with_spin_orbit_eV": 0.0}, "ground_state": {"method": "r²SCAN", "program": "dft", "energy_above_hull_meV_per_atom": 41, "band_gap_eV": 0.0, "band_gap_with_spin_orbit_eV": 0.0, "magnetic_order": "none"}, "notes_on_the_results": {"notes": ["When HSE06 is made self-consistent with spin–orbit coupling, there is still no gap."]}, "run_times": {"this_property": ["HSE06 single point with band energies (7 atoms, 5×5×5 k-mesh, bands at 9 k-points): 22 s on 16 vCPUs (AMD EPYC).", "r²SCAN+SOC single point with band energies (7 atoms, 6×6×6 k-mesh, with a search for the band edges over many further k-points): 8 s on 16 vCPUs (AMD EPYC).", "HSE06+SOC single point with band energies (7 atoms, 5×5×5 k-mesh, bands at 3 k-points): 2.9 min on 16 vCPUs (AMD EPYC).", "Together these used 55 vCPU-minutes."]}}